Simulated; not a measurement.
{"formula": "Dy4GaSbS9", "space_group": "Aea2", "property": "relaxed structure and formation energy", "method": {"name": "r²SCAN", "program": "our DFT code", "known_error": "On compounds of trivalent lanthanides with 4f in the core in our tests, it missed measured volumes by 1.5% and five formation enthalpies by 0.1 eV per atom on average. Its competing phases and elements may have used any of our builds. Put on one zero, their energies agreed within 0.13 meV per atom in nine of ten, but about one magnetic run in fifty ended in another state."}, "notes": ["A learned potential took the relaxation's first steps, and DFT finished it. No distortion of lower symmetry was looked for, except any that an order of spins or orbitals brings, so the crystal may be unstable against one.", "The values with spin–orbit coupling rest on a further run, with no atom moved. All the others leave it out.", "The hull is built from a list of measured and predicted phases of these elements, in the same method. Most of those were relaxed by a learned potential and then loosely by DFT, which in a few left the potential's cell as it was.", "A label such as Dy1 counts that element's sites, in the structure's order.", "Our list of phases has no other structure of this formula, so none was compared.", "Dy is calculated as trivalent, with its 4f electrons held in the core, so their moment and levels are left out. Its PAW file is pslibrary's, regenerated with an added f projector that was set by agreement with VASP.", "Holding 4f in the core leaves false steps in formation energy from one lanthanide to the next. The energy above the hull mostly cancels these steps. A frozen 4f shell overstates the lanthanides' contraction. In our r²SCAN tests against measured cells, insulators' volumes were typically 2% too large with Pr or Nd and 1 to 2% too small with Dy to Tm, against 0.5% too large with Y, La or Lu.", "The gap in r²SCAN is usually too narrow, but the 4f levels that are left out, above all Pr's and Tb's, can really lie inside a wide gap, and make the real one narrower still.", "Its values with spin–orbit coupling are our DFT code's without it, plus the changes that VASP finds in r²SCAN, since our DFT code can't add it with our PAW files that hold 4f electrons in the core."], "structure": {"cell": {"a": 13.488, "b": 13.842, "c": 14.099}, "sites": [["Dy", "8b", 0.0995, 0.1716, 0], ["Dy", "8b", 0.1039, 0.1093, 0.4534], ["Dy", "8b", 0.1865, 0.1659, 0.719], ["Dy", "8b", 0.1883, 0.3902, 0.4919], ["Ga", "8b", 0.0903, 0.3947, 0.2272], ["Sb", "8b", 0.1141, 0.4204, 0.7634], ["S", "4a", 0, 0, 0.0081], ["S", "4a", 0, 0, 0.6341], ["S", "8b", 0.014, 0.1928, 0.8197], ["S", "8b", 0.0695, 0.254, 0.575], ["S", "8b", 0.0819, 0.0945, 0.257], ["S", "8b", 0.0996, 0.4093, 0.9366], ["S", "8b", 0.1886, 0.3005, 0.1322], ["S", "8b", 0.1968, 0.4866, 0.316], ["S", "8b", 0.2442, 0.2321, 0.3873], ["S", "8b", 0.2464, 0.0578, 0.0713]], "relaxed_in": "r²SCAN", "before_relaxation": {"source": "a measured one from the Crystallography Open Database", "space_group": "Aea2", "cell": {"a": 13.476, "b": 13.81, "c": 14.011}, "sites": [["Dy", "8b", 0.1007, 0.1714, 0], ["Dy", "8b", 0.1037, 0.1111, 0.448], ["Dy", "8b", 0.183, 0.1655, 0.717], ["Dy", "8b", 0.1869, 0.3905, 0.4901], ["Ga", "8b", 0.0917, 0.3945, 0.2268], ["Sb", "8b", 0.113, 0.4199, 0.7597], ["S", "4a", 0, 0, 0.0085], ["S", "4a", 0, 0, 0.6344], ["S", "8b", 0.0104, 0.1956, 0.8212], ["S", "8b", 0.0681, 0.2534, 0.5738], ["S", "8b", 0.0818, 0.0944, 0.2499], ["S", "8b", 0.0991, 0.4103, 0.9335], ["S", "8b", 0.1902, 0.301, 0.1311], ["S", "8b", 0.1966, 0.4888, 0.3156], ["S", "8b", 0.2453, 0.2338, 0.3845], ["S", "8b", 0.2485, 0.0574, 0.0693]]}}, "values": {"formation_energy_eV_per_atom": -1.808, "energy_above_hull_meV_per_atom": 0, "band_gap_eV": 2.61, "gap_is_direct": false, "least_direct_gap_eV": 2.66, "density_g_per_cm3": 5.7, "volume_Å3_per_atom": 21.94, "magnetic_order_without_4f_moments": "none", "formation_energy_with_spin_orbit_eV_per_atom": -1.801, "band_gap_with_spin_orbit_eV": 2.55, "least_direct_gap_with_spin_orbit_eV": 2.59, "dimensions_of_bonding": 3, "is_polar": true, "nearest_neighbours_Å": {"Ga–S": 2.27, "Sb–S": 2.45, "Dy–S": 2.68}, "neighbours": {"Dy1": "7 S (6 at 2.72 to 2.85 and 1 at 3.41 Å) [2 more S at 3.78 to 3.87 Å]", "Dy2": "7 S (6 at 2.68 to 2.79 and 1 at 3.28 Å) [2 more S at 3.69 to 3.72 Å]", "Dy3": "8 S (6 at 2.71 to 2.85 and 2 at 3.32 to 3.61 Å)", "Dy4": "7 S at 2.69 to 2.98 Å [1 more S at 3.83 Å]", "Ga": "4 S (1 at 2.27, 2 at 2.29 and 1 at 2.31 Å) [GaS₄ tetrahedron, angles 106 to 113°]", "Sb": "4 S (2 at 2.45, 1 at 2.65 and 1 at 2.81 Å) [SbS₄, all to one side, with angles of 80 to 160°]", "S1": "4 Dy (2 at 2.73 and 2 at 2.97 Å)", "S2": "2 Ga at 2.31 Å (111° apart) and 4 Dy (2 at 3.28 and 2 at 3.61 Å)", "S3": "1 Ga at 2.27 Å and 2 Dy at 2.75 and 2.81 Å", "S4 and S9": "4 Dy at 2.68 to 2.85 Å", "S5": "2 Sb at 2.45 and 2.65 Å and 2 Dy at 2.79 and 3.32 Å", "S6": "1 Sb at 2.45 Å and 4 Dy (3 at 2.77 to 2.98 and 1 at 3.41 Å)", "S7": "1 Ga at 2.29 Å and 3 Dy (1 at 2.79, 1 at 2.85 and 1 at 2.87 Å)", "S8": "1 Ga at 2.29 Å, 1 Sb at 2.81 Å and 2 Dy at 2.82 and 2.84 Å", "S10": "4 Dy (1 at 2.69, 1 at 2.71 and 2 at 2.72 Å)"}, "shortest_distances_of_other_pairs_Å": {"Dy–Sb": 3.71, "Sb–Sb": 3.79, "Ga–Ga": 3.8, "Dy–Ga": 3.83, "Dy–Dy": 3.98}, "lowest_mixture_of_other_formulas": [{"formula": "Dy3GaS6", "space_group": "Cmc2_1", "share_of_atoms": 0.667, "formation_energy_eV_per_atom": -2.023, "structure_is_from": "the Materials Project"}, {"formula": "Dy2S3", "space_group": "Ia-3", "share_of_atoms": 0.167, "formation_energy_eV_per_atom": -2.412, "structure_is_by_analogy": true}, {"formula": "Sb2S3", "space_group": "Pnma", "share_of_atoms": 0.167, "formation_energy_eV_per_atom": -0.304, "structure_is_from": "the Materials Project"}], "energy_above_that_mixture_meV_per_atom": -6}, "measured": ["Measured at an unlisted temperature: a = 13.476 Å, b = 13.810 Å and c = 14.011 Å (Chen et al., Journal of the American Chemical Society, 2011; COD 4105843). The relaxed volume is 0.9% larger. In the measured cell, the relaxed fractional coordinates put every atom within 0.08 Å of its measured place.", "Measured: band gap 2.58 eV (orthorhombic).", "Measured: density 5.757 g/cm³ (orthorhombic, calculated from X-ray cell).", "Measured: volume 21.73 Å³/atom (293 K, diffraction)."], "notes_on_the_results": {"notes": ["Through its 7 to 8 S, each Dy shares faces with 1 to 2 Dy, edges with 4 to 6 Dy, 0 to 2 Ga and 0 to 2 Sb, and corners with 3 to 6 Dy, 1 to 2 Ga and 0 to 1 Sb. Through its 4 S, Ga shares edges with 2 Dy, and corners with 7 Dy, 1 Ga (Ga–S–Ga 111°) and 1 Sb. Through its 4 S, Sb shares edges with 4 Dy and 1 Sb, and corners with 2 Dy and 1 Ga.", "The formation energy is relative to hcp Dy (taken without spin, though weak 5d moments would lower that metal by about 20 meV per atom in r²SCAN with 4f frozen), α-Ga, rhombohedral Sb and orthorhombic S₈.", "The relaxed crystal is itself among the listed phases, one from the Materials Project, and the Materials Project or the COD lists a sample in its space group.", "No moments survive from a start with parallel spins.", "The band gap is indirect, from a point near k = (0.35, 0.03, 0) to the zone-boundary point k = (0, 0, 1). The least direct gap lies at a point near k = (0.28, 0.04, 0.06). Here k is in the reciprocal axes of the conventional cell.", "In VASP's r²SCAN, the gap with spin–orbit coupling is 2.56 eV, against 2.61 eV without it."]}, "run_times": {"relaxation_and_ground_state": ["The learned potential PET-OMat, first guess at the structure, which DFT may not use (60 atoms): 9 s on 4 vCPUs (Intel Xeon).", "Our DFT code, r²SCAN single point, 2 runs (60 atoms): 29 s (8 k-points, spin-polarised) and 44 s (32 k-points) on 16 vCPUs (AMD EPYC).", "Our DFT code, r²SCAN relaxation (60 atoms, 8 k-points, 8 steps): 38 s on 16 vCPUs (AMD EPYC).", "Our DFT code, r²SCAN single point with band energies, 4 runs (60 atoms, 8 k-points): from 59 s (bands at 15 k-points) to 2.8 min (bands at 27 k-points) on 16 vCPUs, summing to 7.5 min."]}}